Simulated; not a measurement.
{"formula": "Cs2PdSe8", "space_group": "I4_1/acd", "property": "relaxed structure and ground state", "method": {"name": "r²SCAN+D4", "program": "dft", "in_general": "The crystal is relaxed with density functional theory in a plane-wave PAW code, using r²SCAN+D4, with spin. That is r²SCAN, a meta-GGA functional, with the D4 correction for dispersion forces. DFT starts from a learned potential's guess (PET-MAD or PET-OMat) where that lies near the starting structure, and from the starting structure too where the guess goes far. A few collinear magnetic orders are tried wherever a moment survives, and the relaxation keeps the starting symmetry unless such an order lowers it. All this is at 0 K, for perfectly ordered crystals, without zero-point energy, spin–orbit coupling or a Hubbard U. D4 adds an attraction between pairs of atoms, whose strength goes by their elements, their numbers of neighbours and their estimated charges, and a term for triples. For many elements the pairs' strength can change abruptly with the number of neighbours, which put steps of up to 40 meV per atom in the energies of their measured crystals as we scaled the cells. Such steps turned up with Be, Na, Mg, K, Ca, Cr, Mn, Fe, Co, Ni, Rb, Sr, Tc, Ru, Pd, In, Sn, Cs, Ba, Eu, Re, Os, Tl and Pb, though seldom with some of them. Smaller ones, of up to about 7 meV per atom, also turned up with some of the other elements, most often Mo and W."}, "notes": ["The dispersion term of r²SCAN+D4 can change abruptly with an atom's number of neighbours. As we scaled measured crystals' cells, this put steps of up to 23 meV per atom in the energies of some with Pd, and of up to 5 meV per atom in the energies of some with Cs. We didn't check this crystal or its elements' references for such a step. One could make its cell and energy wrong."], "structure": {"origin_choice": 2, "cell": {"a": 15.103, "c": 12.963}, "sites": [["Cs", "16f", 0.1167, 0.3667, 0.125], ["Pd", "8a", 0, 0.25, 0.375], ["Se", "32g", 0.0289, 0.0908, 0.8848], ["Se", "32g", 0.0945, 0.0038, 0.3419]], "relaxed_in": "r²SCAN+D4", "starting_structure": "a calculated one from the Materials Project", "before_relaxation": {"space_group": "I4_1/acd", "origin_choice": 2, "cell": {"a": 15.221, "c": 13.165}, "sites": [["Cs", "16f", 0.1156, 0.3656, 0.125], ["Pd", "8a", 0, 0.25, 0.375], ["Se", "32g", 0.0289, 0.0917, 0.8841], ["Se", "32g", 0.0928, 0.0047, 0.3404]]}}, "values": {"volume_Å3_per_atom": 33.6, "density_g_per_cm3": 4.51, "formation_energy_eV_per_atom": -0.57, "band_gap_eV": 1.41, "least_direct_gap_eV": 1.41, "magnetic_order": "none"}, "notes_on_the_results": {"notes": ["Relaxed Cs₂PdSe₈: space group I4_1/acd, 44 atoms in the primitive cell, 33.60 Å³ per atom, 4.51 g/cm³", "Neighbours: Cs has 10 Se at 3.64 to 4.17 Å and 2 Pd at 4.09 Å [4 more Se at 4.68 to 4.80 Å]. Pd has 4 Se at 2.45 Å [PdSe₄ square]. Se1 has 1 Se at 2.35 Å, 1 Pd at 2.45 Å (Se–Se–Pd 113°) and 3 Cs (1 at 3.64, 1 at 3.68 and 1 at 3.87 Å). Se2 has 2 Se at 2.35 and 2.38 Å (105° apart) and 2 Cs at 3.83 and 4.17 Å.", "Formation energy: −0.570 eV per atom, from bcc Cs (space group Im-3m), fcc Pd (space group Fm-3m, ferromagnetic in r²SCAN+D4, unlike the real metal; the moments lower it by about 10 meV per atom) and trigonal Se (space group P3_121).", "Magnetism: no moments survive from a start with parallel spins.", "Band gap (r²SCAN+D4): 1.41 eV, direct, at a point near k = (1, 0, 0.05). Here k is in the reciprocal axes of the conventional cell."]}, "run_times": {"this_calculation": ["The learned potential PET-MAD, first guess at the structure, which DFT may not use (44 atoms): 11 s on 4 vCPUs (Intel Xeon).", "r²SCAN+D4 single point, 2 runs (44 atoms): 18 s (2×2×2 k-mesh, spin-polarised) and 21 s (3×3×3 k-mesh) on 16 vCPUs.", "r²SCAN+D4 relaxation (44 atoms, 2×2×2 k-mesh, 7 steps): 31 s on 16 vCPUs (AMD EPYC).", "r²SCAN+D4 single point with band energies, 3 runs (44 atoms, 2×2×2 k-mesh): from 27 s (bands at 11 k-points) to 49 s (bands at 29 k-points) on 16 vCPUs, summing to 1.8 min.", "Together these used 49 vCPU-minutes."]}}